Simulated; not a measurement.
{"reaction": "MgCp2 → MgCp + Cp", "what": "Loss of Cp from bis(cyclopentadienyl)magnesium as a radical, in the gas", "ligands": {"Cp": "cyclopentadienyl"}, "about": "Each species is calculated as one uncharged molecule in vacuum, in its lowest form found, whatever its form in a real solid, liquid or vapour. Molecules are chosen to fill series, and some have never been made.", "series": ["Loss of Cp from MCp2 as a radical, in the gas", "Loss of X from MgCpX as a radical, in the gas", "Loss of X from MgX2 as a radical, in the gas"], "method": {"program": "The DFT code, in Gaussian basis sets, with all electrons and scalar relativity (X2C).", "structures": "Shapes, conformers and spins were searched with the learned potential OrbMol-v2. The lowest few of each spin were then relaxed in PBE0-D3(BJ), which also gave the harmonic vibrations. That used x2c-TZVPPall on C and H, and the energies' basis on other atoms.", "energies": "Single points on those structures, each with a search for lower electronic states, in x2c-TZVPPall (quadruple zeta from K on) with added diffuse functions, and with no counterpoise correction. Open shells are unrestricted, and so is a singlet where that lowers it. Each species has the spin that is lowest in ωB97M-V, which is the main method. ωB97M(2) is a double hybrid.", "CCSD(T)": "On restricted Hartree–Fock orbitals, in x2c-TZVPPall, plus MP2's change on going to x2c-QZVPPall with added diffuse functions. Hf to Hg instead have cc-pwCVTZ-PP and cc-pwCVQZ-PP, with core potentials. The valence is correlated, with any shells just under it, and the rest is frozen. It isn't extrapolated to a complete basis.", "thermal_terms": "An ideal gas at 1 bar, of rigid rotors with PBE0-D3(BJ)'s unscaled harmonic vibrations. The entropy of modes under about 100 cm⁻¹ is damped by Grimme's formula. Only one conformer counts, so entropies and free energies of floppy molecules are rough. All the methods share these terms, and the spin–orbit shift.", "charges_and_bond_orders": "Intrinsic charges and spin populations come from the DFT code's own form of intrinsic atomic orbitals, and bond orders are Wiberg–Mayer indices in similar orbitals.", "spin_orbit_coupling": "Only degenerate radicals' first-order lowering is counted, from their PBE0 orbitals, or for a free atom from the DFT code's built-in PBE atom."}, "check_against_measurements": "This reaction counts as unchecked, as the check had too few cases like it. On 36 measured main-group bond enthalpies (nearly all to H, halogens or alkyls, and none of them to Ga or In), ωB97M-V is off by a mean of 10 kJ/mol (3.1%), and passes the marks that were set beforehand.", "check_of_the_search": "Of 139 random reactions that were searched again, with 2.5 times the effort and other random starts, 0 of 263 species and 2 of 32 saddles came out over 4 kJ/mol lower. The largest fall in a barrier was 41 kJ/mol (13%). The reaction enthalpies moved by a mean of 0.1 kJ/mol (0.04%). That leaves out 1 whose repeat hadn't ended.", "products_less_reactants": {"enthalpy_at_298_K_kJ_per_mol": {"ωB97M-V": 348.6, "PBE0-D3(BJ)": 328.9, "r²SCAN-D4": 326.4, "ωB97M(2)": 335.1, "CCSD(T)": 343.6}, "agreement": "The 5 values agree on its sign. They span 22 kJ/mol, or 6% of ωB97M-V's.", "its_parts_kJ_per_mol": {"ωB97M-V electronic energy": 360.9, "spin–orbit shift": 0.0, "PBE0-D3(BJ) zero-point energy": -14.9, "heating to 298 K": 2.6}, "PBE0-D3(BJ)_entropy_at_298_K_J_per_mol_K": 191, "ωB97M-V_Gibbs_energy_at_1_bar_kJ_per_mol": {"298 K": 292, "500 K": 252, "700 K": 213}, "D3(BJ)_dispersion's_part_of_PBE0's_value_kJ_per_mol": 12.8}, "the_broken_bond_in_PBE0-D3(BJ)": {"ligand": "Cp", "binds": "by 5 of its 5 possible donor atoms", "distances_Å": {"Mg–C": [2.322, 2.323, 2.323, 2.325, 2.325]}, "sum_of_those_bonds'_orders": 0.31, "ligand's_intrinsic_charge_e": -0.9, "ligand's_Bader_charge_e": -0.85, "electronic_energy_to_part_the_unrelaxed_fragments_kJ_per_mol": 359, "their_relaxation_afterwards_kJ_per_mol": {"the rest": -1, "the ligand": -18}}, "ceilings_on_the_rate": {"method": "A rough ceiling, as no path was searched: the equilibrium constant, times the rate at which the two products would rejoin if every collision of hard spheres 5 Å across did so, and at most kT/h. A barrier to rejoining, a change of spin or the need to line up makes the real rate lower, perhaps by powers of ten. It's the forward rate alone, in the high-pressure limit, so a small molecule at a reactor's pressure can be far slower, and a surface far faster. The rates aren't checked against measurements, and an error of 10 kJ/mol changes one 8-fold at 300 °C. The methods share their entropies, whose error can be tenfold too, and isn't in the spread.", "200 °C": {"log10_of_the_rate_per_s": {"PBE0-D3(BJ)": -16.4, "r²SCAN-D4": -16.2, "ωB97M(2)": -17.1, "CCSD(T)": -18.1}, "spread_across_methods_in_powers_of_ten": 2.5, "in_ωB97M-V": {"set_by": "the products' parting", "ΔH_kJ_per_mol": 348, "log10_of_the_prefactor_of_exp(−ΔH/RT)_per_s": 19.8}}, "300 °C": {"log10_of_the_rate_per_s": {"PBE0-D3(BJ)": -10.1, "r²SCAN-D4": -9.9, "ωB97M(2)": -10.7, "CCSD(T)": -11.4}, "spread_across_methods_in_powers_of_ten": 2.0, "in_ωB97M-V": {"set_by": "the products' parting", "ΔH_kJ_per_mol": 347, "log10_of_the_prefactor_of_exp(−ΔH/RT)_per_s": 19.7}}, "400 °C": {"log10_of_the_rate_per_s": {"PBE0-D3(BJ)": -5.7, "r²SCAN-D4": -5.5, "ωB97M(2)": -6.2, "CCSD(T)": -6.8}, "spread_across_methods_in_powers_of_ten": 1.7, "in_ωB97M-V": {"set_by": "the products' parting", "ΔH_kJ_per_mol": 346, "log10_of_the_prefactor_of_exp(−ΔH/RT)_per_s": 19.6}}}, "species": [{"species": "MgCp2", "name": "bis(cyclopentadienyl)magnesium", "formula": "C10H10Mg", "spin": "singlet", "starts_relaxed": {"by the learned potential": 32, "by DFT, until clearly higher": 1}, "in_PBE0-D3(BJ)": {"bonds_to_the_centre": [{"ligand": "Cp", "count": 2, "binds": "by 5 of its 5 possible donor atoms", "distances_Å": {"Mg–C": [2.323, 2.323, 2.323, 2.324, 2.324]}, "sum_of_those_bonds'_orders": 0.31, "ligand's_intrinsic_charge_e": -0.9}], "angles_degrees": {"Cp–Mg–Cp": [180]}, "centre's_charge_e": {"intrinsic": 1.79, "Bader": 1.71}, "dipole_moment_D": 0.01, "highest_filled_level_eV": -6.36, "orbital_gap_eV": 6.09, "zero_point_energy_kJ_per_mol": 439.6, "entropy_at_298_K_J_per_mol_K": 390, "strongest_harmonic_infrared_bands_[cm⁻¹,km/mol]": [[502, 90], [797, 558], [1035, 85], [1154, 8], [3247, 12]], "atoms_Å": "Mg 0.000 0.000 0.000; C 0.705 0.125 -2.211; C 1.065 1.336 -1.575; C -0.123 1.995 -1.184; C -1.218 1.192 -1.578; C -0.707 0.036 -2.212; H 1.387 -0.598 -2.632; H 2.071 1.699 -1.426; H -0.184 2.951 -0.685; H -2.263 1.426 -1.433; H -1.291 -0.767 -2.636; C 0.603 0.013 2.243; C 1.249 -1.086 1.632; C 0.253 -1.985 1.184; C -1.008 -1.440 1.519; C -0.792 -0.205 2.173; H 1.090 0.864 2.696; H 2.316 -1.222 1.536; H 0.426 -2.927 0.686; H -1.968 -1.894 1.321; H -1.558 0.448 2.564"}}, {"species": "MgCp", "name": "(cyclopentadienyl)magnesium", "formula": "C5H5Mg", "spin": "doublet", "⟨S²⟩_in_ωB97M-V": 0.75, "starts_relaxed": {"by the learned potential": 24, "by DFT, until clearly higher": 1}, "in_PBE0-D3(BJ)": {"bonds_to_the_centre": [{"ligand": "Cp", "count": 1, "binds": "by 5 of its 5 possible donor atoms", "distances_Å": {"Mg–C": [2.349, 2.349, 2.351, 2.352, 2.353]}, "sum_of_those_bonds'_orders": 0.27, "ligand's_intrinsic_charge_e": -0.94}], "centre's_charge_e": {"intrinsic": 0.94, "Bader": 0.89}, "centre's_intrinsic_spin_population": 0.94, "dipole_moment_D": 0.46, "highest_filled_level_eV": -4.89, "orbital_gap_eV": 2.96, "zero_point_energy_kJ_per_mol": 219.4, "entropy_at_298_K_J_per_mol_K": 295, "strongest_harmonic_infrared_bands_[cm⁻¹,km/mol]": [[383, 48], [802, 247], [1033, 30], [1156, 8], [1470, 5]], "atoms_Å": "Mg 0.000 0.000 0.000; C -0.815 2.184 -0.316; C 0.221 2.251 0.643; C 1.426 1.867 0.013; C 1.135 1.562 -1.337; C -0.250 1.758 -1.540; H -1.852 2.436 -0.150; H 0.114 2.563 1.672; H 2.402 1.834 0.474; H 1.850 1.255 -2.087; H -0.779 1.628 -2.472"}}, {"species": "Cp", "name": "cyclopentadienyl radical", "formula": "C5H5", "smiles": "[CH]1C=CC=C1", "spin": "doublet", "⟨S²⟩_in_ωB97M-V": 0.767}], "run_times": ["search over shapes, conformers and spins, with the learned potential OrbMol-v2, 3 runs (10 to 21 atoms): 19 to 80 s each on 4 vCPUs (AMD EPYC).", "PBE0-D3(BJ) relaxations and vibrations, in the DFT code (21 atoms): 76 s on 8 vCPUs (AMD EPYC).", "single points in four functionals, with PBE0's charges and bond orders, in the DFT code (21 atoms): 90 s on 8 vCPUs (AMD EPYC).", "PBE0-D3(BJ) relaxations and vibrations, in the DFT code, 2 runs (10 to 11 atoms): 28 to 46 s each on 4 vCPUs (AMD EPYC).", "single points in four functionals, with PBE0's charges and bond orders, in the DFT code, 2 runs (10 to 11 atoms): 54 to 67 s each on 4 vCPUs (AMD EPYC).", "CCSD(T) in a triple-zeta basis, and MP2 in a quadruple-zeta one, in the DFT code (21 atoms): 328 s on 32 vCPUs (AMD EPYC).", "CCSD(T) in a triple-zeta basis, and MP2 in a quadruple-zeta one, in the DFT code (11 atoms): 84 s on 16 vCPUs (AMD EPYC).", "CCSD(T) in a triple-zeta basis, and MP2 in a quadruple-zeta one, in the DFT code (10 atoms): 66 s on 8 vCPUs (AMD EPYC).", "PBE0-D3(BJ) single points of the two unrelaxed fragments, in the DFT code (10 atoms): 5 s on 8 vCPUs (AMD EPYC)."]}